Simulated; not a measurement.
{"subject": "Segregation of Cl in place of Si to the (112)[1-10] symmetric tilt boundary of WSi2 (C11b)", "series": ["Guests in place of Si at the (112)[1-10] symmetric tilt boundary of WSi2 (C11b), in which the guest changes", "Cl in place of Si at the grain boundaries of WSi2 (C11b), in which the boundary changes"], "method": "Plane-wave PAW r²SCAN, at a cutoff of 360 eV, with no spin–orbit coupling, zero-point energy or entropy. The periodic cell has 168 sites and one guest for every 0.82 nm² of the boundary, 9.1 Å from its images. Its size is fixed, and its second boundary, whose atoms are held, is 14.1 Å away. The learned potential PET-MAD proposed forms at the boundary from 36 starts. r²SCAN relaxed 5 of those forms, mostly the likeliest to be lowest. The perfect crystal, in a cell of 81 sites, was searched likewise. Throughout, the perfect crystal included, the guest replaces one Si atom. It may prefer another sort of site, which isn't compared here. A guest beside a vacancy wasn't tried, and a large one may lie lower there. Relaxations ran to 0.015 eV/Å, looser than the program's default, on 5 k-points with a Gaussian smearing of 0.25 eV. Each energy is a single point on 24 k-points, at a smearing of 0.15 eV, with a search for lower electronic states, extrapolated to no smearing. In those the program solves a few k-points and interpolates to the rest, which isn't its default, and the search's trials take a coarser mesh. The other cells' meshes are about as dense. The other methods are such single points on r²SCAN's lowest structures, scaled to their own volume of WSi2: PBEsol (390 eV, lengths × 0.9988) and RPBE (390 eV, lengths × 1.011). Neighbours are an element's atoms up to 1.25 times as far as its nearest. A Bader charge is left out where the program warned that the basins are ill-defined. A segregation energy is a form's energy less that of the guest's lowest form in the perfect crystal, so a negative one means that the boundary binds it. Whether the guest would dissolve or precipitate isn't tested.", "known_errors": "In our tests on 6 cases in conducting compounds, twice the area moved the lowest segregation energy by 0.03 eV on average (3% of the mean size, and at most 0.05 eV), and the change in the work of separation by 0.02 eV on average (2% of the mean size, and at most 0.03 eV). Harder searches on other potentials found a form over 0.05 eV lower, in the bulk or at the boundary, in 1 of 20 random cases, and on the faces in 1 of 20. The wider cells were of NiAl, RuAl and TiN, the searches were in those, ZrN and TaN, and neither had a silicide or an antisite. In MoSi2 and WSi2 a defect's energy can converge slowly with the cell's size. So a weak binding's sign may differ at a lower coverage. For Si sites at this twin the two cells' errors mostly cancel, so the perfect crystal's usual cell is kept. ", "lab_check": "Too few measurements could be compared to pass or fail our segregation energies in conducting compounds. Against the only one, a loosely measured free energy in NiAl, r²SCAN bound the guest too strongly, by 438% of the measured size.", "clean_boundary": {"method": "r²SCAN", "crystal": "C11b", "disorientation_deg": 60.27, "energy_J_m2": 1.663, "excess_volume_A": 0.39, "work_of_separation_J_m2": 3.43, "roomiest_hole_radius_A": 2.3, "roomiest_hole_radius_in_the_bulk_A": 1.74, "repeat_in_coincidence_cells": 1, "found_by": "A search of 8,055 trials on interatomic potentials, ranked by the learned PET-MAD, varied the grains' slide, the boundary's number of atoms and its repeat, at the crystal's composition. r²SCAN relaxed the lowest candidates, and this is the lowest of those that ended soundly, or the simplest that ties with it. Another form lies within 3% of its energy."}, "in_the_perfect_crystal": [{"form": "in place of Si", "r²SCAN": {"site_without_the_guest": {"neighbours": "9 Si at a mean 2.88 Å and 5 W at a mean 2.61 Å", "Voronoi_volume_A3": 13.4}, "guest_to_neighbours_A": {"W": [2.4, 2.79, 2.79, 2.79, 2.79], "Si": [2.63, 2.63, 2.63, 2.63, 2.82, 3.2, 3.2, 3.2, 3.2]}, "guest_Voronoi_volume_A3": 14.4, "largest_move_of_the_host_A": 0.11, "guest_Bader_charge_e": -0.72}}], "at_the_boundary": [{"form": "off its site, on the plane, with one Si site left empty 1.5 Å away", "such_places_per_nm2": 9.75, "r²SCAN": {"site_without_the_guest": {"neighbours": "4 Si at a mean 2.47 Å and 4 W at a mean 2.62 Å", "Voronoi_volume_A3": 14.0}, "guest_off_that_site_A": 1.54, "guest_to_neighbours_A": {"W": [2.53, 2.53, 2.53, 2.55], "Si": [2.56]}, "guest_Voronoi_volume_A3": 17.8, "largest_move_of_the_host_A": 1.87, "guest_Bader_charge_e": -0.76, "segregation_energy_eV": -2.47}}, {"form": "in place of Si, 1.3 Å from the plane (the roomiest site)", "such_places_per_nm2": 9.75, "r²SCAN": {"site_without_the_guest": {"neighbours": "5 W at a mean 2.66 Å and 5 Si at a mean 2.65 Å", "Voronoi_volume_A3": 14.6}, "guest_to_neighbours_A": {"W": [2.56, 2.57, 2.82, 2.82, 3.16], "Si": [2.64, 2.78, 2.79, 2.81, 2.99]}, "guest_Voronoi_volume_A3": 16.7, "largest_move_of_the_host_A": 0.24, "guest_Bader_charge_e": -0.72, "segregation_energy_eV": -0.91}}, {"form": "in place of Si, 3.6 Å from the plane (the tightest site)", "such_places_per_nm2": 9.75, "r²SCAN": {"site_without_the_guest": {"neighbours": "5 Si at a mean 2.57 Å and 5 W at a mean 2.60 Å", "Voronoi_volume_A3": 13.0}, "guest_to_neighbours_A": {"W": [2.46, 2.53, 2.54, 2.79, 2.85], "Si": [2.56, 2.56, 2.66, 2.7, 2.78, 3.03, 3.14]}, "guest_Voronoi_volume_A3": 13.7, "largest_move_of_the_host_A": 0.14, "segregation_energy_eV": 0.17}}], "lowest_form": {"segregation_energy_eV": {"r²SCAN": -2.47, "PBEsol": -2.08, "RPBE": -2.02}, "agreement": "The methods agree on the sign. In r²SCAN, PBEsol and RPBE the boundary binds the guest. They span 0.45 eV, or 18% of the largest."}, "cohesion": {"method": "The cell is parted at the weakest cut that was found for the clean boundary (others may be as weak) by 13 Å of vacuum, with a dipole correction, and relaxed. The change in the work of separation is the guest's energy on the faces less that in its lowest form at the boundary (Rice and Wang's measure), so a positive one strengthens it and a negative one embrittles it. This is ideal brittle parting, with no plasticity, and it matters only as far as the guest gathers there. r²SCAN relaxed 2 of the potential's forms on the faces.", "lab_check": "Too few measurements could be compared to pass or fail our changes to cohesion in conducting compounds. r²SCAN had the right sign for 0 of 2 guests that mechanical tests find to strengthen NiAl's boundaries, or for 2 of 2 with the guest left where the cut finds it. No other compound was checked.", "with_the_guest_in_its_lowest_form_on_or_just_under_either_face": {"form": "1.4 Å beyond the outermost plane of a face that ends in Si, with one Si site left empty 2.1 Å away", "r²SCAN": {"site_without_the_guest": {"neighbours": "1 Si at a mean 2.33 Å and 3 W at a mean 2.60 Å"}, "guest_off_that_site_A": 2.12, "guest_to_neighbours_A": {"W": [2.31]}, "largest_move_of_the_host_A": 0.27, "guest_Bader_charge_e": -0.58, "change_in_work_function_eV": 0.17, "segregation_energy_eV": -5.45}, "change_in_work_of_separation_eV_per_guest": {"r²SCAN": -2.97, "PBEsol": -2.75, "RPBE": -3.17}, "at_this_coverage": {"r²SCAN": {"J_m2": -0.58, "percent_of_the_clean_work": -16.9}}, "agreement": "The methods agree on the sign. In r²SCAN, PBEsol and RPBE it lowers the work of separation of the boundary. They span 0.42 eV, or 13% of the largest."}, "with_the_guest_left_where_that_cut_finds_it": "the same form"}, "structure": {"about": "The lowest form at the boundary, relaxed in r²SCAN, in Å, from the guest outwards. The boundary is normal to z.", "cell": [[9.084, 0.0, 0.0], [4.542, 9.029, 0.0], [0.0, 0.0, 28.266]], "atoms": "Cl 0.00 0.00 0.00; W -0.01 -1.20 -2.22; W -0.01 -1.20 2.22; W 2.53 -0.01 0.00; W -2.55 0.00 0.00; Si -0.06 2.56 0.00; Si 2.29 -2.20 -1.36; Si 2.29 -2.20 1.36; Si -2.31 -2.20 -1.36; Si -2.31 -2.20 1.36; Si 2.28 2.28 -1.37; Si 2.28 2.28 1.37; Si -2.31 2.27 -1.38; Si -2.31 2.27 1.38; Si 2.24 0.01 -2.72; Si 2.24 0.01 2.72; Si -2.25 0.01 -2.72; Si -2.25 0.01 2.72; Si -0.01 1.11 -3.41; Si -0.01 1.11 3.41; Si -0.01 -3.46 1.12; Si -0.01 -3.46 -1.12; W -0.01 3.40 -2.19; W -0.01 3.40 2.19; Si 4.53 1.06 -1.15; Si 4.53 1.06 1.15; Si -0.01 -1.14 -4.77; Si -0.01 -1.14 4.77; Si -0.01 -3.39 -3.54; Si -0.01 -3.39 3.54; W -2.31 -4.49 0.00; W 2.26 2.25 -4.09; W 2.26 2.25 4.09; W -2.28 2.25 -4.09; W -2.28 2.25 4.09; W -4.55 -1.15 -2.22; W -4.55 -1.15 2.22; W 2.26 -2.26 -4.09; W 2.26 -2.26 4.09; W -2.28 -2.26 -4.09; W -2.28 -2.26 4.09; Si 2.27 4.51 -2.77; Si 2.27 4.51 2.77; Si -4.55 -3.43 -1.12; Si -4.55 -3.43 1.12; Si -0.01 3.34 -4.78; Si -0.01 3.34 4.78; Si 2.26 0.00 -5.40; Si 2.26 0.00 5.40; Si -2.27 0.00 -5.40; Si -2.27 0.00 5.40; Si 4.53 1.09 -3.56; Si 4.53 1.09 3.56; W 4.53 3.37 -2.22; W 4.53 3.37 2.22; W -0.01 1.10 -6.08; W -0.01 1.10 6.08; Si -4.55 -1.15 -4.77; Si -4.55 -1.15 4.77; Si -4.55 -3.39 -3.56; Si -4.55 -3.39 3.56; W -0.01 -3.41 -6.10; W -0.01 -3.41 6.10; Si 4.53 3.37 -4.76; Si 4.53 3.37 4.76; Si 2.26 4.50 -5.42; Si 2.26 4.50 5.42; Si 2.26 2.22 -6.71; Si 2.26 2.22 6.71; Si -2.28 2.22 -6.71; Si -2.28 2.22 6.71; Si 2.26 -2.29 -6.72; Si 2.26 -2.29 6.72; Si -2.28 -2.29 -6.72; Si -2.28 -2.29 6.72; Si -0.01 -1.15 -7.41; Si -0.01 -1.15 7.41; W 4.53 1.10 -6.10; W 4.53 1.10 6.10; Si -0.01 3.36 -7.41; Si -0.01 3.36 7.41; W -6.79 -4.49 0.00; W 2.26 -0.03 -8.02; W 2.26 -0.03 8.02; W -4.55 -3.41 -6.10; W -4.55 -3.41 6.10; W -2.28 -0.03 -8.02; W -2.28 -0.03 8.02; Si 6.80 4.51 -2.77; Si 6.80 4.51 2.77; Si -0.01 1.08 -8.69; Si -0.01 1.08 8.69; Si -4.55 -1.15 -7.41; Si -4.55 -1.15 7.41; Si 4.53 3.36 -7.41; Si 4.53 3.36 7.41; Si -0.01 -3.43 -8.71; Si -0.01 -3.43 8.71; W 2.26 4.48 -8.02; W 2.26 4.49 8.02; W -2.28 4.48 -8.02; W -2.28 4.49 8.02; Si 6.80 4.50 -5.42; Si 6.80 4.50 5.42; Si 4.53 1.08 -8.71; Si 4.53 1.08 8.71; Si 2.26 2.22 -9.37; Si 2.26 2.22 9.37; Si -2.28 2.22 -9.37; Si -2.28 2.22 9.37; Si 2.26 -2.29 -9.37; Si 2.26 -2.29 9.37; Si -2.28 -2.29 -9.37; Si -2.28 -2.29 9.37; W -0.01 -1.17 -10.03; W -0.01 -1.17 10.03; Si -4.55 -3.43 -8.71; Si -4.55 -3.43 8.71; W -0.01 3.34 -10.03; W -0.01 3.34 10.03; Si 2.26 -0.04 -10.57; Si 2.26 -0.03 10.57; Si -2.28 -0.04 -10.57; Si -2.28 -0.03 10.57; W -4.55 -1.17 -10.03; W -4.55 -1.17 10.03; Si -0.01 1.08 -11.36; Si -0.01 1.08 11.36; W 4.53 3.34 -10.03; W 4.53 3.34 10.03; Si 2.26 4.48 -10.57; Si 2.26 4.48 10.57; Si -2.28 4.48 -10.57; Si -2.28 4.48 10.57; Si -0.01 -3.44 -11.37; Si -0.01 -3.44 11.37; Si 4.53 1.08 -11.37; Si 4.53 1.08 11.37; W 2.26 2.21 -11.92; W 2.26 2.21 11.92; W -2.28 2.21 -11.92; W -2.28 2.21 11.92; W 2.26 -2.30 -11.92; W 2.26 -2.30 11.92; W -2.28 -2.30 -11.92; W -2.28 -2.30 11.92; Si -4.55 -3.44 -11.37; Si -4.55 -3.44 11.37; Si -0.01 -1.26 -12.79; Si -0.01 -1.26 12.79; Si -0.01 3.25 -12.79; Si -0.01 3.25 12.79; Si 2.26 0.01 -13.01; Si 2.26 0.01 13.01; Si -2.28 0.01 -13.01; Si -2.28 0.01 13.01; Si -4.55 -1.26 -12.79; Si -4.55 -1.26 12.79; Si 2.26 -4.50 -13.01; Si 4.53 3.25 -12.79; Si 2.26 -4.50 13.01; Si 4.53 3.25 12.79; Si -2.28 -4.50 -13.01; Si -2.28 -4.50 13.01; W -0.01 1.04 -14.13; W -0.01 -3.48 -14.13; W 4.53 1.04 -14.13; W -4.55 -3.48 -14.13"}, "run_times": ["relaxations with the learned potential PET-MAD, which propose the guest's sites, 3 runs (81 to 168 atoms): 63 to 354 s each on 16 vCPUs (AMD EPYC, Intel Xeon).", "r²SCAN relaxation, 15 runs (81 to 168 atoms): 56 to 865 s each on 8 vCPUs (AMD EPYC, Intel Xeon).", "r²SCAN single point, with a search for lower electronic states, in the DFT code, 2 runs (81 atoms): 218 to 284 s each on 8 vCPUs (AMD EPYC).", "PBEsol stresses of the perfect crystal, for its lattice, in the DFT code (3 atoms): 22 s on 16 vCPUs (AMD EPYC).", "PBEsol single point, with a search for lower electronic states, in the DFT code, 2 runs (81 atoms): 144 to 175 s each on 8 vCPUs (AMD EPYC).", "RPBE stresses of the perfect crystal, for its lattice, in the DFT code (3 atoms): 25 s on 16 vCPUs (AMD EPYC).", "RPBE single point, with a search for lower electronic states, in the DFT code, 2 runs (81 atoms): 128 to 195 s each on 8 vCPUs (AMD EPYC).", "r²SCAN single point, with a search for lower electronic states, in the DFT code, 4 runs (168 atoms): 550 to 734 s each on 16 vCPUs (AMD EPYC, Intel Xeon).", "PBEsol single point, with a search for lower electronic states, in the DFT code, 3 runs (168 atoms): 25 to 32 s each on one H200.", "PBEsol single point, with a search for lower electronic states, in the DFT code (168 atoms): 415 s on 16 vCPUs (AMD EPYC).", "RPBE single point, with a search for lower electronic states, in the DFT code, 3 runs (168 atoms): 27 to 37 s each on one H200.", "RPBE single point, with a search for lower electronic states, in the DFT code (168 atoms): 379 s on 16 vCPUs (Intel Xeon).", "r²SCAN single point, with a search for lower electronic states, in the DFT code, 2 runs (168 atoms): 48 to 57 s each on one H200."]}